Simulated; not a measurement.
{"formula": "Cu3CoF8", "space_group": "P1", "property": "orbital make-up of the electronic states", "method": {"name": "r²SCAN+U (U = 3 eV on Cu and 2.3 eV on Co), with Löwdin's projections of the states", "program": "our DFT code", "known_error": "In our tests on eleven compounds of Cr to Ni, VASP's U, which acts on other orbitals than our DFT code's, gave the d states 1 to 9 points more of the valence edge, in one made the lowest empty state another band's, and moved the d states' centre up by up to 0.4 eV and the anion's p down by up to 0.6 in the five where those were compared, while another choice of orbitals often changes a share by 10 to 60% of itself."}, "notes": ["Our DFT code projects the states on free atoms' orbitals, made orthogonal by Löwdin's method, and our own script averages over energy, so counts and shares are approximate.", "A shell's centre is the mean energy of the middle 80% of its filled states, over all its element's atoms, and its marks are the means around their 10% and 90% points. Its count includes its share of the bonds, so a formally empty shell has one too.", "What a shell has below the lowest energy that is counted, as in the 2s bands of N, O and F, is left out, so its count can be short.", "Energies are from the valence-band top, and states are counted down to −12 eV. A shell may have gaps between its marks, so its centre is a mean and needn't be a level. Weight in a distant band can pull a mark far out, and the centre too.", "The U lowers the filled states of the shell that it acts on and raises the empty ones, so these figures depend on its size.", "The shares of the highest filled and the lowest empty state are means over any states that are degenerate with them. Those within 0.3 eV can differ, since a flatter band nearby can outweigh that state.", "The rest of the states lies in shells that aren't named, such as most elements' outer s, or in no orbital, as between the atoms. Most metals' empty p shells aren't projected on, so their neighbours' counts and shares take in part of that weight.", "The remaining notes are on the crystal's structure and ground state.", "In our tests on five chlorides and bromides, the gap in r²SCAN with a U was up to 1.5 eV too narrow. We have tested no fluoride, whose gap may be several eV too narrow.", "r²SCAN+U can choose the wrong magnetic order, or give one to a crystal that really has none.", "Where Cu is beyond divalent, the gap and the moments can be false: r²SCAN with a U gave both to LaCuO₃, whose films are paramagnetic metals (Wang et al., arXiv:2504.07369, 2025).", "With a U, an order of the d orbitals can distort a crystal far more than it really does."], "caution": "The crystal's structure or ground state is in some doubt; see the notes after the results.", "structure": {"cell": {"a": 3.958, "b": 6.569, "c": 6.639, "alpha": 107.49, "beta": 104.08, "gamma": 90.36}, "sites": [["Cu", "1a", 0, 0, 0], ["Cu", "1a", 0.0695, 0.5926, 0.1876], ["Cu", "1a", 0.7242, 0.5887, 0.5873], ["Co", "1a", 0.6605, 0.9955, 0.3952], ["F", "1a", 0.015, 0.2852, 0.0268], ["F", "1a", 0.135, 0.9567, 0.3432], ["F", "1a", 0.1874, 0.5698, 0.4784], ["F", "1a", 0.5249, 0.0104, 0.0771], ["F", "1a", 0.5966, 0.6592, 0.247], ["F", "1a", 0.7065, 0.302, 0.5455], ["F", "1a", 0.7493, 0.8909, 0.6607], ["F", "1a", 0.9687, 0.6862, 0.9328]], "relaxed_in": "r²SCAN+U (U = 3 eV on Cu and 2.3 eV on Co)", "starting_structure": "a calculated one from the Alexandria database"}, "values": {"filled_shells": {"Cu 3d": {"electrons_per_atom": 9.1, "centre_eV": -3.82, "lower_mark_eV": -6.2, "upper_mark_eV": -1.8}, "Co 3d": {"electrons_per_atom": 7.1, "centre_eV": -2.09, "lower_mark_eV": -5.5, "upper_mark_eV": -0.1}, "F 2p": {"electrons_per_atom": 5.7, "centre_eV": -4.02, "lower_mark_eV": -6.3, "upper_mark_eV": -1.9}}, "shares_within_0.3_eV_of_the_valence_band_top_percent": {"Co 3d": 85, "F 2p": 14, "Cu 3d": 1, "the rest": 1}, "shares_within_0.3_eV_of_the_conduction_band_bottom_percent": {"Cu 3d": 79, "F 2p": 16, "Co 3d": 1, "the rest": 5}, "shares_of_the_highest_filled_state_percent": {"Co 3d": 82, "F 2p": 16, "Cu 3d": 1, "the rest": 1}, "shares_of_the_lowest_empty_state_percent": {"Cu 3d": 80, "F 2p": 14, "Co 3d": 1, "the rest": 5}}, "ground_state": {"method": "r²SCAN+U", "program": "our DFT code", "energy_above_hull_meV_per_atom": 84, "magnetic_order": "antiferromagnetic"}, "notes_on_the_results": {"notes": ["The remaining notes are on the crystal's structure and ground state.", "The crystal's relaxation began in space group Cm with 12 atoms in the primitive cell, and didn't keep that symmetry.", "The electrons with a U may settle in several states, and this is the lowest that a search found in this cell."]}, "run_times": {"this_property": ["Our DFT code, r²SCAN+U single point with density of states (24 atoms, 4×4×4 k-mesh, 9×9×9 k-mesh for the density of states, spin-polarised): 4.2 min on 16 vCPUs (AMD EPYC)."]}}